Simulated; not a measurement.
{"formula": "Ba6Al4(B6O13)(B6O14)(BO3)2", "space_group": "P-1", "property": "relaxed structure and ground state", "method": {"name": "PBE", "program": "VASP 6.6.1", "in_general": "The crystal is relaxed with density functional theory in VASP, a plane-wave PAW code, using PBE, a GGA functional, with spin. DFT starts from a learned potential's guess (PET-MAD or PET-OMat) where that lies near the starting structure, and from the starting structure too where the guess goes far. A few collinear magnetic orders are tried wherever a moment survives, and the relaxation keeps the starting symmetry unless such an order lowers it. All this is at 0 K, for perfectly ordered crystals, without zero-point energy, spin–orbit coupling, a Hubbard U or long-range dispersion forces. VASP gives the energies, forces and stresses, and our own optimiser moves the atoms and the cell, with the stress corrected for the finite cutoff."}, "values": {"volume_Å3_per_atom": 12.95, "density_g_per_cm3": 3.62, "formation_energy_eV_per_atom": -2.745, "band_gap_eV": 4.54, "least_direct_gap_eV": 4.54, "magnetic_order": "none"}, "structure": {"cell": {"a": 7.101, "b": 14.089, "c": 14.858, "alpha": 86.83, "beta": 89.02, "gamma": 84.01}, "sites": [["Ba", "2i", 0.0458, 0.1433, 0.2432], ["Ba", "2i", 0.0549, 0.6374, 0.2422], ["Ba", "2i", 0.207, 0.9024, 0.4539], ["Ba", "2i", 0.2134, 0.4069, 0.4528], ["Ba", "2i", 0.4236, 0.8859, 0.1757], ["Ba", "2i", 0.4327, 0.3907, 0.172], ["Al", "2i", 0.0523, 0.5918, 0.9659], ["Al", "2i", 0.0632, 0.1795, 0.9576], ["Al", "2i", 0.2827, 0.6411, 0.627], ["Al", "2i", 0.289, 0.1391, 0.628], ["B", "2i", -0.0007, 0.6092, 0.7699], ["B", "2i", 0.0104, 0.1151, 0.7739], ["B", "2i", 0.1599, 0.6686, 0.4449], ["B", "2i", 0.1624, 0.1663, 0.4467], ["B", "2i", 0.2286, 0.3681, 0.9332], ["B", "2i", 0.2534, 0.862, 0.9251], ["B", "2i", 0.4136, 0.4454, 0.6489], ["B", "2i", 0.42, 0.1187, 0.0346], ["B", "2i", 0.4271, 0.6238, 0.0352], ["B", "2i", 0.4266, 0.9439, 0.6496], ["B", "2i", 0.4331, 0.7229, 0.3391], ["B", "2i", 0.4315, 0.2259, 0.3391], ["B", "2i", 0.4728, 0.3734, 0.8036], ["B", "2i", 0.4992, 0.1268, 0.1989], ["O", "2i", 0.0437, 0.367, 0.1412], ["O", "2i", 0.0458, 0.8448, 0.1431], ["O", "2i", 0.0701, 0.8565, 0.9475], ["O", "2i", 0.0707, 0.5924, 0.4249], ["O", "2i", 0.0793, 0.0899, 0.4216], ["O", "2i", 0.0798, 0.3035, 0.9646], ["O", "2i", 0.0952, 0.9484, 0.261], ["O", "2i", 0.109, 0.4492, 0.2715], ["O", "2i", 0.1139, 0.4605, 0.9499], ["O", "2i", 0.1438, 0.6551, 0.7261], ["O", "2i", 0.1662, 0.1508, 0.7314], ["O", "2i", 0.1629, 0.1926, 0.5355], ["O", "2i", 0.1746, 0.6994, 0.5314], ["O", "2i", 0.2314, 0.7255, 0.3734], ["O", "2i", 0.2369, 0.228, 0.3804], ["O", "2i", 0.2902, 0.6236, 0.9724], ["O", "2i", 0.2961, 0.1193, 0.9661], ["O", "2i", 0.289, 0.3527, 0.841], ["O", "2i", 0.3081, 0.8589, 0.8361], ["O", "2i", 0.3439, 0.5214, 0.5938], ["O", "2i", 0.3526, 0.0194, 0.5958], ["O", "2i", 0.3738, 0.1037, 0.1241], ["O", "2i", 0.3956, 0.599, 0.1256], ["O", "2i", 0.3905, 0.8714, 0.9902], ["O", "2i", 0.3959, 0.3538, 0.9942], ["O", "2i", 0.4087, 0.21, 0.2409], ["O", "2i", 0.4254, 0.7073, 0.2412], ["O", "2i", 0.4408, 0.8537, 0.6171], ["O", "2i", 0.4459, 0.3566, 0.6131], ["O", "2i", 0.4492, 0.4586, 0.7382], ["O", "2i", 0.4853, 0.9577, 0.7364], ["O", "2i", 0.4946, 0.8161, 0.3537], ["O", "2i", 0.5009, 0.6819, 0.651]], "relaxed_in": "PBE", "starting_structure": "a measured one from the Crystallography Open Database", "before_relaxation": {"space_group": "P-1", "cell": {"a": 7.007, "b": 13.88, "c": 14.702, "alpha": 86.48, "beta": 88.99, "gamma": 83.46}, "sites": [["Ba", "2i", 0.0414, 0.1458, 0.2423], ["Ba", "2i", 0.0496, 0.6409, 0.242], ["Ba", "2i", 0.2122, 0.9055, 0.4539], ["Ba", "2i", 0.2159, 0.408, 0.4531], ["Ba", "2i", 0.428, 0.8879, 0.175], ["Ba", "2i", 0.4365, 0.3904, 0.172], ["Al", "2i", 0.0504, 0.5927, 0.965], ["Al", "2i", 0.0606, 0.1786, 0.9574], ["Al", "2i", 0.2824, 0.6418, 0.6267], ["Al", "2i", 0.2862, 0.1408, 0.6279], ["B", "2i", 0.0008, 0.6096, 0.7693], ["B", "2i", 0.009, 0.1146, 0.7731], ["B", "2i", 0.1579, 0.671, 0.4459], ["B", "2i", 0.1603, 0.1692, 0.4467], ["B", "2i", 0.2328, 0.3674, 0.932], ["B", "2i", 0.2532, 0.8631, 0.9257], ["B", "2i", 0.4165, 0.4451, 0.6478], ["B", "2i", 0.4184, 0.1189, 0.0344], ["B", "2i", 0.4239, 0.6253, 0.0346], ["B", "2i", 0.4251, 0.9444, 0.6487], ["B", "2i", 0.4297, 0.7249, 0.3384], ["B", "2i", 0.431, 0.2268, 0.3397], ["B", "2i", 0.4791, 0.3731, 0.8033], ["B", "2i", 0.4978, 0.1275, 0.1992], ["O", "2i", 0.0455, 0.3628, 0.1416], ["O", "2i", 0.0495, 0.8474, 0.1429], ["O", "2i", 0.0704, 0.8541, 0.9475], ["O", "2i", 0.0718, 0.5944, 0.4251], ["O", "2i", 0.0781, 0.0927, 0.4229], ["O", "2i", 0.0804, 0.3062, 0.963], ["O", "2i", 0.0959, 0.9496, 0.2626], ["O", "2i", 0.1057, 0.45, 0.2699], ["O", "2i", 0.1167, 0.4602, 0.9514], ["O", "2i", 0.1481, 0.6542, 0.7271], ["O", "2i", 0.1618, 0.1524, 0.731], ["O", "2i", 0.1637, 0.197, 0.5353], ["O", "2i", 0.1713, 0.7014, 0.5326], ["O", "2i", 0.2299, 0.7291, 0.3744], ["O", "2i", 0.2335, 0.2306, 0.3796], ["O", "2i", 0.2888, 0.6241, 0.9712], ["O", "2i", 0.2939, 0.117, 0.9666], ["O", "2i", 0.2939, 0.3541, 0.84], ["O", "2i", 0.3095, 0.8564, 0.8363], ["O", "2i", 0.3438, 0.5227, 0.5926], ["O", "2i", 0.3489, 0.0215, 0.5949], ["O", "2i", 0.373, 0.1035, 0.1245], ["O", "2i", 0.3898, 0.5997, 0.1251], ["O", "2i", 0.3916, 0.869, 0.9908], ["O", "2i", 0.3989, 0.3515, 0.9935], ["O", "2i", 0.407, 0.2103, 0.2415], ["O", "2i", 0.4196, 0.7079, 0.2417], ["O", "2i", 0.4431, 0.8547, 0.616], ["O", "2i", 0.448, 0.356, 0.6131], ["O", "2i", 0.4587, 0.4586, 0.7366], ["O", "2i", 0.4843, 0.9577, 0.7363], ["O", "2i", 0.4966, 0.8169, 0.3523], ["O", "2i", 0.4998, 0.6813, 0.6508]]}}, "measured": ["The calculation began from the structure of COD 1560698 (Chen et al., Journal of Solid State Chemistry, 2016, doi:10.1016/j.jssc.2016.10.014)."], "notes_on_the_results": {"notes": ["Relaxed Ba₆Al₄(B₆O₁₃)(B₆O₁₄)(BO₃)₂: space group P-1, 114 atoms in the primitive cell, 12.95 Å³ per atom, 3.62 g/cm³", "Neighbours: Ba1 and Ba4 have 10 O at 2.69 to 3.49 Å [1 more O at 3.90 to 4.00 Å]. Ba2 has 9 O at 2.65 to 3.27 Å [1 more O at 3.52 Å]. Ba3 has 10 O (9 at 2.72 to 3.07 and 1 at 3.48 Å) [3 more O at 4.01 to 4.09 Å]. Ba5 has 9 O at 2.65 to 3.23 Å [1 more O at 3.76 Å]. Ba6 has 9 O (8 at 2.71 to 2.96 and 1 at 3.38 Å) [1 more O at 3.80 Å]. Al1 has 5 O at 1.79 to 1.99 Å. Al2, Al3 and Al4 have 4 O at 1.74 to 1.79 Å [AlO₄ tetrahedron, angles 103 to 117°]. B1, B2, B3, B4, B6, B7, B8, B9 and B10 have 3 O at 1.35 to 1.42 Å. B5, B11, B12, B13 and B14 have 4 O at 1.44 to 1.52 Å. O1, O20 and O21 have 1 B at 1.36 to 1.40 Å, 1 Al at 1.79 Å (B–O–Al 126 to 134°) and 2 Ba (1 at 2.86 to 3.01 and 1 at 3.42 to 3.48 Å). O2, O10, O12 and O13 have 1 B at 1.39 to 1.42 Å, 1 Al at 1.74 to 1.77 Å (B–O–Al 130 to 137°) and 2 Ba at 2.86 to 3.38 Å. O3, O16 and O17 have 1 B at 1.35 to 1.36 Å, 1 Al at 1.77 to 1.80 Å (B–O–Al 128 to 139°) and 1 Ba at 2.87 to 2.96 Å. O4, O5, O7 and O8 have 1 B at 1.35 to 1.36 Å and 3 Ba at 2.65 to 3.00 Å. O6 has 1 B at 1.52 Å, 2 Al at 1.77 and 1.99 Å and 1 Ba at 3.27 Å. O9 has 1 B at 1.49 Å and 2 Al at 1.88 Å. O11 has 1 B at 1.39 Å, 1 Al at 1.76 Å (B–O–Al 137°) and 2 Ba at 3.23 and 3.26 Å. O14, O15, O22, O23, O26 and O27 have 2 B at 1.37 to 1.51 Å (120 to 131° apart) and 2 Ba at 2.65 to 3.11 Å. O18, O19, O24, O25, O28, O29, O30 and O31 have 2 B at 1.37 to 1.50 Å (117 to 125° apart) and 1 Ba at 2.74 to 2.97 Å. O32 and O33 have 1 B at 1.45 Å, 1 Al at 1.75 to 1.76 Å (B–O–Al 136°) and 2 Ba at 2.73 to 2.80 Å. The shortest Al–Al distance is 2.89 Å, Ba–B 3.16 Å and Ba–Al 3.57 Å.", "Formation energy: −2.745 eV per atom, from bcc Ba (space group Im-3m), fcc Al (space group Fm-3m), α-rhombohedral B (space group R-3m) and O₂ molecules.", "Magnetism: no moments survive from a start with parallel spins.", "Band gap (PBE): 4.54 eV, direct, at Γ."]}, "run_times": {"this_calculation": ["The learned potential PET-MAD, first guess at the structure, which DFT may not use (114 atoms): 1.8 min on 4 vCPUs (AMD EPYC).", "VASP, PBE single point, 2 runs (114 atoms): 27 min (4 k-points, spin-polarised, light settings) and 45 min (16 k-points) on 32 vCPUs.", "The learned potential PET-OMat, finite-difference Hessian to precondition DFT's relaxation (114 atoms): 84 s on 4 vCPUs (AMD EPYC).", "VASP, PBE relaxation (114 atoms, 4 k-points, 5 steps): 83 min on 32 vCPUs (Intel Xeon).", "VASP, PBE single point with band energies (114 atoms, 8 k-points, bands at 49 k-points): 2.3 h on 32 vCPUs (AMD EPYC).", "Together these used 156 vCPU-hours."]}}